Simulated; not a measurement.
{"formula": "Ge3SeS2", "space_group": "P2_1/m", "property": "lattice thermal conductivity", "of": {"temperature_K": 600}, "method": {"name": "the phonons' Boltzmann equation with three-phonon, four-phonon and isotope scattering, and wave-like tunnelling between branches, on forces from r²SCAN+rVV10", "program": "The DFT code, phono3py 4.13 and FourPhonon 1.3, with our own scripts for the force constants", "known_error": "In our test of r²SCAN+rVV10 near 300 K on 14 crystals of layers or chains, and none of molecules, it was typically a factor of 1.4 from the measured value, and mostly too high."}, "notes": ["Se and S are ordered here on sites with like surroundings, over which a real sample may mix them at random. The conductivity is the ordered model's. Scattering by disorder is left out, so the disordered alloy's may be several times lower, above all where it mixes unlike masses.", "The conductivity is a mean over directions, for the perfect lattice as it is at 0 K, whether or not that survives to this temperature.", "The force constants were fitted to the forces in 118 randomly displaced supercells, with Born charges found by perturbation theory with r²SCAN.", "The strongest bonds set the cubic forces' share, which says little of a loosely held atom.", "The carriers' medians are weighted by the heat that each mode carries, and that of the free path needn't be the product of the other two. These medians follow whichever modes still carry the heat, so more scattering can raise them.", "Branches are counted from the lowest at each wavevector.", "The phonons' mesh has 675 wavevectors, and a listed mode's share of the heat is that of all its equivalent wavevectors together. The modes nearest Γ also stand for the longer waves that the mesh misses, so their shares, and those of the lowest frequencies, depend on the mesh. The four-phonon rates are sampled at random, so the lifetime and share of a mode that is scattered mostly that way can be far off.", "Tunnelling between branches is in the conductivity, and is left out of the shares of the heat and of the medians.", "The grains' walls are taken to scatter every phonon.", "An element's sites are numbered in the order in which the structure lists them.", "Wavevectors q are in the reciprocal axes of the conventional cell."], "caution": "Some of these results are doubtful; see the notes after them.", "structure": {"cell": {"a": 5.785, "b": 3.664, "c": 12.435, "beta": 98.87}, "sites": [["Ge", "2e", 0.1215, 0.25, 0.1519], ["Ge", "2e", 0.255, 0.25, 0.4931], ["Ge", "2e", 0.3393, 0.25, 0.8312], ["Se", "2e", 0.5227, 0.25, 0.2841], ["S", "2e", 0.7333, 0.25, 0.9491], ["S", "2e", 0.9478, 0.25, 0.6117]], "relaxed_in": "r²SCAN+rVV10", "starting_structure": "a calculated one from the Alexandria database"}, "values": {"conductivity_W_per_m_K": 1.0, "conductivity_by_axis_W_per_m_K": {"a": null, "b": 2.1, "c": null}, "isotopically_pure_conductivity_W_per_m_K": 1.0, "conductivity_in_100_nm_grains_W_per_m_K": 0.96, "frequency_below_which_heat_is_carried_in_100_nm_grains_cm-1": {"50%": 65, "90%": 109}, "percent_of_heat_by_the_lowest_three_branches_in_100_nm_grains": 38, "lattice_thermal_diffusivity_mm2_per_s": 0.55, "isochoric_heat_capacity_MJ_per_m3_K": 1.88, "heat_carriers": {"median_free_path_nm": 4.2, "median_speed_km_per_s": 1.7, "median_lifetime_ps": 2.3, "percent_of_heat_capacity_that_carries_half_the_heat": 3.2}, "frequency_below_which_heat_is_carried_cm-1": {"50%": 58, "90%": 109}, "percent_of_heat_by_frequency_cm-1": {"0 to 25": 19, "25 to 50": 26, "50 to 75": 15, "75 to 100": 26, "100 to 125": 7, "125 to 150": 1, "150 to 175": 0, "175 to 200": 0, "200 to 225": 1, "over 225": 5}, "percent_of_heat_by_branch": {"1": 15, "2": 17, "3": 9, "4": 4, "5": 4, "6": 3, "7 to 36": 48}, "modes_that_carry_the_most_heat": [{"branch": 2, "at": "q = (0, 0, 1/5)", "equivalent_wavevectors": 2, "frequency_cm-1": 13, "speed_km_per_s": 2.4, "lifetime_ps": 35, "percent_of_heat": 1.9}, {"branch": 3, "at": "q = (0, 1/15, 0)", "equivalent_wavevectors": 2, "frequency_cm-1": 27, "speed_km_per_s": 4.3, "lifetime_ps": 8.5, "percent_of_heat": 1.8}, {"branch": 2, "at": "q = (0, 1/15, 0)", "equivalent_wavevectors": 2, "frequency_cm-1": 15, "speed_km_per_s": 2.4, "lifetime_ps": 19, "percent_of_heat": 1.2}, {"branch": 1, "at": "q = (0, 1/15, 1/5)", "equivalent_wavevectors": 4, "frequency_cm-1": 14, "speed_km_per_s": 2.0, "lifetime_ps": 16, "percent_of_heat": 1.2}, {"branch": 3, "at": "q = (0, 0, 1/5)", "equivalent_wavevectors": 2, "frequency_cm-1": 15, "speed_km_per_s": 2.8, "lifetime_ps": 16, "percent_of_heat": 1.2}, {"branch": 2, "at": "q = (1/9, 0, 0)", "equivalent_wavevectors": 2, "frequency_cm-1": 16, "speed_km_per_s": 2.4, "lifetime_ps": 17, "percent_of_heat": 1.2}, {"branch": 1, "at": "q = (0, 1/15, 0)", "equivalent_wavevectors": 2, "frequency_cm-1": 14, "speed_km_per_s": 2.4, "lifetime_ps": 18, "percent_of_heat": 1.1}, {"branch": 2, "at": "q = (0, 1/15, 1/5)", "equivalent_wavevectors": 4, "frequency_cm-1": 18, "speed_km_per_s": 2.1, "lifetime_ps": 12, "percent_of_heat": 0.9}], "heat_capacity_weighted_anharmonic_linewidth_percent_of_frequency": 7.8, "cubic_forces_at_classical_thermal_displacements_percent_of_harmonic": 27, "four_phonon_percent_of_heat_carrying_phonons_scattering": 24, "tunnelling_percent_of_conductivity": 20}, "ground_state": {"method": "r²SCAN+rVV10", "program": "dft", "energy_above_hull_meV_per_atom": 64, "magnetic_order": "none"}, "notes_on_the_results": {"notes": ["The lowest value by direction isn't settled, since much of it is tunnelling between modes, which this method overestimates across weakly bound layers or chains. So only the highest counts as a value. The middle principal value, 0.53, may be too high, since 34% of it is tunnelling between modes, which this method overestimates across weakly bound chains or molecules.", "The conductivity would be 37% higher without four-phonon scattering, and 4% lower in the relaxation-time approximation.", "Our own correction for the longest sound waves, which phono3py's mesh samples poorly, gives 7% of the conductivity.", "Tunnelling isn't calculated again for the mean values without four-phonon scattering, with one isotope of each element and in grains, but is held at 0.21 W/(m K).", "By the fitted force constants, the lowest optical mode at Γ is 38 cm⁻¹, with 77% of its kinetic energy on Ge (27% on Ge1 and 26% on Ge3) and 21% on S (13% on S1); and the lowest mode of the waves that double the cell, at q = (0, 0, 1/2), is 23 cm⁻¹, moving the atoms mostly along a, with 63% of its kinetic energy on Ge (33% on Ge2 and 16% on Ge1), 23% on Se and 14% on S (13% on S2). Under 40 cm⁻¹ the fit can be off by tens of cm⁻¹, and can hide a weak instability.", "At 600 K its phonons are strongly damped. Heat then also shifts their frequencies, which is left out, and can change the value by a third or more.", "A separate calculation of its harmonic spectrum, by frozen waves, found no imaginary mode at its own wavevectors.", "The remaining notes are on the crystal's structure and ground state.", "At its size, the gap in r²SCAN+rVV10 is typically 20 to 40% too narrow, by our tests, and can be under half the real one."]}, "run_times": {"this_property": ["Drawing of randomly displaced supercells: 1 s on 4 vCPUs (AMD EPYC).", "r²SCAN+rVV10 single point, 122 runs: from 10 s (48 atoms, 5 k-points) to 48 s (60 atoms, 16 k-points) on 16 vCPUs, summing to 39 min.", "r²SCAN DFPT permittivity and Born charges with their ground state (12 atoms, 100 k-points, further k-points of its own for the field's response): 72 s on 16 vCPUs (AMD EPYC).", "phono3py and FourPhonon, phonon Boltzmann transport with three-phonon scattering and randomly sampled four-phonon processes, after a fit of force constants to given forces (12 atoms, 675 three-phonon q-points): 6.8 min on 16 vCPUs (Intel Xeon).", "Together these used 13 vCPU-hours."]}}